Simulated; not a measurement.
{"formula": "Rb5TlF6", "space_group": "C2/m", "property": "band gap", "method": {"name": "HSE06, without phonons or spin–orbit coupling, but for the values that name the coupling", "program": "dft", "known_error": "In our tests on ten halides of Tl or Pb, HSE06 without spin–orbit coupling missed the measured gap by 0.3 eV on average, either way."}, "notes": ["HSE06's band edges were sought on its k-mesh, at points where the ground state's bands lie at or near their edges, and where its own levels pointed to a narrower gap. So a place that symmetry doesn't fix is usually taken from those bands, and is only rough.", "The change that spin–orbit coupling makes to the gap is from HSE06 made self-consistent with it.", "In our tests on five halides of Tl or Pb, HSE06's gap with the coupling was 0.4 to 1.0 eV narrower than the measured one.", "Coordinates of k are in the reciprocal axes of the conventional cell."], "values": {"band_gap_eV": 6.14, "gap_type": "indirect, but nearly direct", "valence_top_at": "near k = (0.37, 1, −0.17)", "conduction_bottom_at": "zone-boundary point k = (0, 0, 0.5)", "least_direct_gap_eV": 6.16, "least_direct_gap_at": "zone-boundary point k = (0, 0, 0.5)", "band_gap_with_spin_orbit_eV": 5.76, "least_direct_gap_with_spin_orbit_eV": 5.78}, "structure": {"cell": {"a": 6.886, "b": 11.927, "c": 6.884, "beta": 109.47}, "sites": [["Rb", "2a", 0, 0, 0], ["Rb", "4g", 0, 0.3342, 0], ["Rb", "4h", 0, 0.1669, 0.5], ["Tl", "2d", 0, 0.5, 0.5], ["F", "4i", 0.2516, 0, 0.7487], ["F", "8j", 0.249, 0.3343, 0.7498]], "relaxed_in": "r²SCAN", "starting_structure": "a calculated one from the Alexandria database"}, "ground_state": {"method": "r²SCAN", "program": "dft", "energy_above_hull_meV_per_atom": 8, "band_gap_eV": 5.29, "band_gap_with_spin_orbit_eV": 4.88, "magnetic_order": "none"}, "run_times": {"this_property": ["HSE06 single point with band energies, 2 runs (12 atoms): 11 s (20 k-points, bands at 3 k-points) and 12 s (3×3×3 k-mesh, bands at 7 k-points) on 16 vCPUs (AMD EPYC).", "HSE06+SOC single point with band energies (12 atoms, 20 k-points, bands at 3 k-points): 2.5 min on 16 vCPUs (Intel Xeon).", "Together these used 47 vCPU-minutes."]}}